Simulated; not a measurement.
{"formula": "Pa2GeSbH2", "space_group": "P-3m1", "property": "magnetic ground state among collinear orders", "method": {"name": "r²SCAN", "program": "dft", "known_error": "On compounds of Ce, Yb and the actinides in our tests, it told rightly whether a magnet has a net moment or is an antiferromagnet in 29 of 41, and gave moments to 30 of 43 that have no magnetic order. Its competing phases and elements may have used any of our builds. Put on one zero, their energies agreed within 0.13 meV per atom in nine of ten, but about one magnetic run in fifty ended in another state."}, "notes": ["The moments are spins alone, and a site's is that within a sphere whose radius is about 0.4 of its atom's shortest bond.", "The values with spin–orbit coupling rest on a further run, with no atom moved and the spins started along c. All the others leave it out.", "Few compounds of Pa have been made, so a missing competing phase is likelier than usual.", "A partly filled 5f shell has several states in r²SCAN, and a calculation can end in one that is up to 0.1 eV per atom above the lowest, with another gap and another ranking of the magnetic orders. In our tests, r²SCAN's volumes for metals with moments on uranium, plutonium or americium ran from 6% too small to 15% too large.", "r²SCAN puts the filled 5f levels of protactinium too high and the empty ones too low, so the real gap may be much wider than r²SCAN's."], "caution": "Some of these results are doubtful; see the notes after them.", "structure": {"cell": {"a": 3.966, "c": 7.986}, "sites": [["Pa", "2d", "1/3", "2/3", 0.2293], ["Ge", "1a", 0, 0, 0], ["Sb", "1b", 0, 0, 0.5], ["H", "2d", "1/3", "2/3", 0.7609]], "relaxed_in": "r²SCAN", "starting_structure": "a calculated one from the Alexandria database"}, "values": {"magnetic_order": "antiferromagnetic", "kind_of_order_is_decided_in_this_method": true, "net_moment_μB_per_formula_unit": 0.0, "site_moments_μB": {"Pa": [0.32, -0.32], "Ge": [0.04, -0.04]}, "with_spin_orbit": {"sizes_of_spin_moments_μB": {"Pa": 0.25}}, "without_it_on_the_same_k_points": {"sizes_of_spin_moments_μB": {"Pa": 0.32}}, "list_of_orders": [{"order": "the ground state's order (spins opposed in none of the Pa–Pa pairs at 3.97 Å and all at 4.89 Å)", "energy_meV_per_magnetic_atom": -12.6}, {"order": "parallel spins", "energy_meV_per_magnetic_atom": 0}, {"order": "spins opposed in 2/3 of the Pa–Pa pairs at 3.97 Å and 1/3 at 4.89 Å (0.2 μB on Pa)", "energy_meV_per_magnetic_atom": 5.8}, {"order": "no moments", "energy_meV_per_magnetic_atom": 12.8}]}, "ground_state": {"method": "r²SCAN", "program": "dft", "energy_above_hull_meV_per_atom": 0}, "notes_on_the_results": {"notes": ["By their coarse meshes of k-points, the list's energies can be several meV off.", "The moments on protactinium are the spins alone, without the orbital moment, which opposes the spin and is usually as large or larger. The real moments on protactinium, and their order, may be quite different, and in many such metals they vanish.", "Spins are parallel out to 4.32 Å, and opposed in all of the Pa–Pa pairs at 4.89 Å and in none at 5.86 Å. The spins form (001) layers 3.7 to 4.3 Å apart, two up and two down.", "This is the lowest state found from nine collinear starts. The list's distances and energies, per Pa, are from rougher runs with fewer k-points, on the structure relaxed from parallel spins. With the full k-points, and relaxed only where that promised a gain, this state lies 12.9 meV per Pa below parallel spins. Relaxing this order promised next to no gain, so its structure is the one to which the parallel start relaxed."]}}